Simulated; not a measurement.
{"series": "Defects on Ge's site in ordered SiGe, at a charge of +1, as scatterers of heat", "what_changes": "the guest", "about": "These values are gathered from the members' own records, and the series may have further members that aren't given here. A pair of members is compared in the methods that have both. The methods disagree on it if two put it in opposite orders, each by more than any stated margin, and it's otherwise too close to tell if one is within that margin. Signs are counted likewise. A percentage is null where the mean size is within the margin. Agreement between methods doesn't show that they're right.", "quantities": [{"quantity": "the thermal resistivity that 1e20 defects per cm³ add at 300 K, in m K/kW", "methods_and_checks": ["Each value is from VASP's force constants in that method, our T-matrix for one defect, and phono3py's Boltzmann equation, with our own sum over the three lowest branches. HSE06 and PBEsol take part of their force constants from r²SCAN, so the three aren't independent. Scattering by free carriers is left out, and for dopants that give them the measured added resistivity is typically four times r²SCAN's. For other impurities r²SCAN's is typically off by a factor of 1.6, either way. Both missed our pass mark of 1.5. Defects nearly always lower the conductivity, so the tally of signs says little here."], "members": [{"member": "P", "r²SCAN": 3.14, "HSE06": 3.09, "PBEsol": 3.41}, {"member": "S", "note": "It's rough in r²SCAN, for a reason that its own record gives.", "r²SCAN": 12.2}, {"member": "Se", "note": "It's rough in HSE06 and PBEsol, for a reason that its own record gives.", "r²SCAN": 15.5, "HSE06": 14.0, "PBEsol": 12.5}, {"member": "Br", "note": "It's rough in every method, for a reason that its own record gives.", "r²SCAN": 17.3, "HSE06": 16.1, "PBEsol": 16.6}, {"member": "Nb", "note": "In r²SCAN the guest has moved 0.9 Å off the site of the Ge that it replaces, so it isn't a plain substitution.", "r²SCAN": 13.6, "HSE06": 12.8, "PBEsol": 14.0}, {"member": "Sb", "r²SCAN": 5.31, "HSE06": 4.89, "PBEsol": 5.43}, {"member": "Er", "note": "It's rough in HSE06, for a reason that its own record gives. In r²SCAN the guest has moved 0.8 Å off the site of the Ge that it replaces, so it isn't a plain substitution.", "r²SCAN": 25.0, "HSE06": 23.7}, {"member": "Au", "note": "It's rough in r²SCAN, for a reason that its own record gives.", "r²SCAN": 36.3}, {"member": "Bi", "r²SCAN": 14.7, "HSE06": 13.7, "PBEsol": 14.8}], "agreement": {"all methods": {"on_each_member's_sign": {"agree": 7, "disagree": 0}, "on_each_pair's_order": {"agree": 19, "disagree": 2}}, "HSE06 against r²SCAN": {"on_each_member's_sign": {"agree": 7, "disagree": 0}, "on_each_pair's_order": {"agree": 21, "disagree": 0}, "mean_difference": -0.896, "mean_absolute_difference_as_percent_of_the_mean_size": 6.6, "mean_absolute_difference_in_changes_between_members_as_percent_of_their_mean_size": 7.1}, "PBEsol against r²SCAN": {"on_each_member's_sign": {"agree": 6, "disagree": 0}, "on_each_pair's_order": {"agree": 13, "disagree": 2}, "mean_difference": -0.468, "mean_absolute_difference_as_percent_of_the_mean_size": 6.6, "mean_absolute_difference_in_changes_between_members_as_percent_of_their_mean_size": 19.4}}}, {"quantity": "the fall in the conductivity, as a mean over directions, at 300 K with 1e20 defects per cm³, in per cent", "methods_and_checks": ["Each value is from VASP's force constants in that method, our T-matrix for one defect, and phono3py's Boltzmann equation, with our own sum over the three lowest branches. HSE06 and PBEsol take part of their force constants from r²SCAN, so the three aren't independent. Scattering by free carriers is left out, and for dopants that give them the measured added resistivity is typically four times r²SCAN's. For other impurities r²SCAN's is typically off by a factor of 1.6, either way. Both missed our pass mark of 1.5. Defects nearly always lower the conductivity, so the tally of signs says little here."], "members": [{"member": "P", "r²SCAN": 28.6, "HSE06": 29.2, "PBEsol": 26.8}, {"member": "S", "note": "It's rough in r²SCAN, for a reason that its own record gives.", "r²SCAN": 61.0}, {"member": "Se", "note": "It's rough in HSE06 and PBEsol, for a reason that its own record gives.", "r²SCAN": 66.5, "HSE06": 65.1, "PBEsol": 57.3}, {"member": "Br", "note": "It's rough in every method, for a reason that its own record gives.", "r²SCAN": 68.9, "HSE06": 68.3, "PBEsol": 64.0}, {"member": "Nb", "note": "In r²SCAN the guest has moved 0.9 Å off the site of the Ge that it replaces, so it isn't a plain substitution.", "r²SCAN": 63.4, "HSE06": 63.0, "PBEsol": 60.1}, {"member": "Sb", "r²SCAN": 40.5, "HSE06": 39.5, "PBEsol": 36.8}, {"member": "Er", "note": "It's rough in HSE06, for a reason that its own record gives. In r²SCAN the guest has moved 0.8 Å off the site of the Ge that it replaces, so it isn't a plain substitution.", "r²SCAN": 76.2, "HSE06": 76.0}, {"member": "Au", "note": "It's rough in r²SCAN, for a reason that its own record gives.", "r²SCAN": 82.3}, {"member": "Bi", "r²SCAN": 65.3, "HSE06": 64.6, "PBEsol": 61.4}], "agreement": {"margin": 1.0, "all methods": {"on_each_member's_sign": {"agree": 7, "disagree": 0}, "on_each_pair's_order": {"agree": 19, "disagree": 2}}, "HSE06 against r²SCAN": {"on_each_member's_sign": {"agree": 7, "disagree": 0}, "on_each_pair's_order": {"agree": 20, "disagree": 0, "too_close_to_tell": 1}, "mean_difference": -0.529, "mean_absolute_difference_as_percent_of_the_mean_size": 1.2, "mean_absolute_difference_in_changes_between_members_as_percent_of_their_mean_size": 3.9}, "PBEsol against r²SCAN": {"on_each_member's_sign": {"agree": 6, "disagree": 0}, "on_each_pair's_order": {"agree": 13, "disagree": 2}, "mean_difference": -4.47, "mean_absolute_difference_as_percent_of_the_mean_size": 8.0, "mean_absolute_difference_in_changes_between_members_as_percent_of_their_mean_size": 14.9}}}, {"quantity": "the guest's mean stiffness against being moved alone, as a change in per cent from that of the atom that it replaces", "methods_and_checks": ["Each value is from VASP's force constants in that method, our T-matrix for one defect, and phono3py's Boltzmann equation, with our own sum over the three lowest branches. HSE06 and PBEsol take part of their force constants from r²SCAN, so the three aren't independent. Scattering by free carriers is left out, and for dopants that give them the measured added resistivity is typically four times r²SCAN's. For other impurities r²SCAN's is typically off by a factor of 1.6, either way. Both missed our pass mark of 1.5."], "members": [{"member": "P", "r²SCAN": -7.0, "HSE06": -4.0, "PBEsol": -6.0}, {"member": "S", "note": "It's rough in r²SCAN, for a reason that its own record gives.", "r²SCAN": -51.0}, {"member": "Se", "note": "It's rough in HSE06 and PBEsol, for a reason that its own record gives.", "r²SCAN": -54.0, "HSE06": -52.0, "PBEsol": -50.0}, {"member": "Br", "note": "It's rough in every method, for a reason that its own record gives.", "r²SCAN": -91.0, "HSE06": -91.0, "PBEsol": -89.0}, {"member": "Nb", "note": "In r²SCAN the guest has moved 0.9 Å off the site of the Ge that it replaces, so it isn't a plain substitution.", "r²SCAN": 9.0, "HSE06": 7.0, "PBEsol": 13.0}, {"member": "Sb", "r²SCAN": -3.0, "HSE06": -2.0, "PBEsol": -4.0}, {"member": "Er", "note": "It's rough in HSE06, for a reason that its own record gives. In r²SCAN the guest has moved 0.8 Å off the site of the Ge that it replaces, so it isn't a plain substitution.", "r²SCAN": -31.0, "HSE06": -33.0}, {"member": "Au", "note": "It's rough in r²SCAN, for a reason that its own record gives.", "r²SCAN": -22.0}, {"member": "Bi", "r²SCAN": -7.0, "HSE06": -7.0, "PBEsol": -8.0}], "agreement": {"margin": 2.0, "all methods": {"on_each_member's_sign": {"agree": 6, "disagree": 0, "too_close_to_tell": 1}, "on_each_pair's_order": {"agree": 19, "disagree": 0, "too_close_to_tell": 2}}, "HSE06 against r²SCAN": {"on_each_member's_sign": {"agree": 6, "disagree": 0, "too_close_to_tell": 1}, "on_each_pair's_order": {"agree": 19, "disagree": 0, "too_close_to_tell": 2}, "mean_difference": 0.286, "mean_absolute_difference_as_percent_of_the_mean_size": 5.0, "mean_absolute_difference_in_changes_between_members_as_percent_of_their_mean_size": 5.6}, "PBEsol against r²SCAN": {"on_each_member's_sign": {"agree": 6, "disagree": 0}, "on_each_pair's_order": {"agree": 13, "disagree": 0, "too_close_to_tell": 2}, "mean_difference": 1.5, "mean_absolute_difference_as_percent_of_the_mean_size": 7.6, "mean_absolute_difference_in_changes_between_members_as_percent_of_their_mean_size": 6.3}}}]}